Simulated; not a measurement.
{"step": "Al(N(CH3)2)(CH3)2* → Al(CH3)2* + N(CH3)2*", "face": "Al₃Ta(110)", "about": "Part of a network of reactions for the thermal atomic layer deposition of Al3Ta on itself. The slab was cut from the crystal at rev-vdW-DF2's lattice (a = 3.846, c = 8.550 Å), and is 8.1 Å thick, with its lowest 57% of atoms held and Al outermost. In rev-vdW-DF2 it had the lowest surface energy of 23 endings of 9 low-index faces that aren't polar, each in its smallest cell, at chemical potentials midway between those of the film's equilibria with its two neighbouring solids. In rev-vdW-DF2's tests of this slab with Cl, CO and an adatom, a finer k-mesh than the energies' moved an energy of adsorption by up to 0.01 eV (0.7%), a wider cell (where the site was the same) by 0.01 eV (0.6%), and more held layers by 0.04 eV (2.3%), where the percentages are of those energies' mean size.", "method": "Plane-wave PAW DFT in our DFT code. rev-vdW-DF2 made the structures and vibrations, from starts that learned potentials proposed, and r²SCAN+rVV10, optB88-vdW and RPBE are single points on those structures. optB88-vdW is close kin to rev-vdW-DF2, so their agreement shows little, and RPBE has no dispersion, so it binds large fragments too weakly. A star marks what is adsorbed. Each fragment is alone in its cell on a clean face, where a film that grows is crowded and rough. Energies are electronic, with no zero-point energy unless they say so. The slab is Al66Ta18, with its lowest 48 atoms held, in a cell of 1.40 nm² by 25 Å, with a dipole correction. Its k-mesh is 2×2 shifted for structures and 3×3 for energies, which are extrapolated from a Gaussian smearing of 0.2 eV. Each energy had a search for lower electronic states. rev-vdW-DF2's also tested for a magnet, and the other methods have spin only where it found one. Wavenumbers are with the slab held still, so by the reduced mass the stretch of a bond to one of its atoms is too low, by up to about half where that atom is much the lighter. Reactants and products are each at their lowest found, and apart, from runs that aren't among those timed here. Free molecules and solids were relaxed in rev-vdW-DF2 too, in cells and meshes of their own, and each method has one cutoff for them and the slab. Atoms count as bonded within 1.22 times the sum of their covalent radii plus 0.1 Å, and hollows of different stacking aren't told apart.", "search": "The learned potential PET-MAD began 18 scans and 40 guesses with the bonds half made, and refined the lowest, which it also tried at 24 other places. Another learned potential climbed from 32 copies of the lowest tops. DFT tried 1 of the lowest paths, and a lower one may exist. Moves between sites and conformers are taken to be faster than the step. One calculator jumped between all these structures, which is the likely cause of any warning on its trajectory's energy.", "known_errors": ["Against 15 barriers of small molecules on Ru, Rh, Ir and NiAl, derived from measurements (three are those of functionals that match molecular beams, one of them RPBE), the mean absolute error was 0.41 eV (46% of the mean size) in rev-vdW-DF2, 0.50 (55%) in r²SCAN+rVV10, 0.35 (39%) in optB88-vdW and 0.16 (18%) in RPBE. On average rev-vdW-DF2 put the 7 from the gas 0.56 eV (77%) too low, the 5 splittings on the surface 0.29 eV (31%) too low and the 3 recombinations 0.28 eV (22%) too high. In rev-vdW-DF2, 29 differences between them of over 0.2 eV (0.87 on average) were 58% off, and 86% had the right sign. So rev-vdW-DF2 missed our pass mark (0.2 eV and 25%, with differences under 50% off and 85% right in sign). RPBE met it. Trends between faces are barely tested. No measured case had a halogen, a precursor or a large ligand, or was on Mo or a silicide.", "In all 26 whole reactions that were checked against tabulated enthalpies (of metal halides, carbonyls and RuO₄), all four methods put the way from the gaseous precursor to the film too far uphill, by a mean 1.6 to 1.9 eV a molecule (47% to 57% of the mean size). Their spread doesn't show this error, and how it's shared among the steps is unknown.", "A random 162 steps were searched again on PET-MAD alone, about three times as hard and from another seed. In rev-vdW-DF2 its top was over 0.1 eV lower (about 14% of a typical barrier) in 24, and that much higher in 11. Only 10 of the lower ones were converged saddles that lead to the products, and those were at most 0.5 eV lower.", "As a test of the program alone, VASP made r²SCAN+rVV10 single points on the same structures for 1099 steps of smaller fragments without spin. Its barriers differed from our DFT code's by a mean 0.004 eV (0.6% of their mean size), and by at most 0.03."], "outcome": "The top is a saddle that was converged on DFT's forces, with a negative curvature along its mode. DFT relaxations from its two sides gave the structures before and after it. Those could stop at 0.05 eV/Å, so either may be a shelf and no true minimum.", "top_above_the_reactants_eV": {"rev-vdW-DF2": 0.83, "r²SCAN+rVV10": 0.91, "optB88-vdW": 0.85, "RPBE": 0.75, "range": "0.16 eV, 19% of their mean size (0.08 eV without RPBE)"}, "top_above_the_free_molecule_eV": {"rev-vdW-DF2": -1.13, "r²SCAN+rVV10": -1.29, "optB88-vdW": -1.1, "RPBE": 0.06, "range": "1.35 eV, 151% of their mean size (0.19 eV without RPBE)", "signs": "differ, but only by RPBE's"}, "reaction_energy_eV": {"rev-vdW-DF2": 0.4, "r²SCAN+rVV10": 0.53, "optB88-vdW": 0.41, "RPBE": 0.19, "range": "0.34 eV, 89% of their mean size (0.13 eV without RPBE)", "signs": "agree"}, "rates": {"about": "By transition-state theory, at kT/h over the highest in free energy of the top and the two sides, with no tunnelling, diffusion or count of equivalent paths. Where two fragments meet, a constant is per site, and is to be multiplied by both coverages. The adsorbate's atoms vibrate harmonically on a rigid slab, with imaginary modes and those under 50 cm⁻¹ raised to that, which understates the entropy of what is loosely bound.", "°C": [200, 300, 400], "forward": {"rev-vdW-DF2_zero_point_change_to_the_top_eV": -0.05, "rev-vdW-DF2_prefactor_over_the_top_at_300_°C_per_s": "1.4e+13", "log10_rate_constant_per_s": {"rev-vdW-DF2": [4.8, 6.3, 7.3], "r²SCAN+rVV10": [3.9, 5.6, 6.8], "optB88-vdW": [4.5, 6.1, 7.2], "RPBE": [5.6, 7.0, 8.0], "range": [1.7, 1.4, 1.2], "range_without_RPBE": [0.9, 0.7, 0.5]}}, "backward": {"rev-vdW-DF2_zero_point_change_to_the_top_eV": -0.01, "rev-vdW-DF2_prefactor_over_the_top_at_300_°C_per_s": "7.1e+11", "log10_rate_constant_per_s": {"rev-vdW-DF2": [7.4, 8.2, 8.7], "r²SCAN+rVV10": [7.9, 8.6, 9.1], "optB88-vdW": [7.2, 8.0, 8.6], "RPBE": [6.0, 7.0, 7.8], "range": [1.9, 1.6, 1.3], "range_without_RPBE": [0.7, 0.6, 0.5]}}, "from_the_gas": {"about": "Of an ideal gas that is trapped at every collision, and then either leaves or takes this step, on 15 sites a nm².", "collisions_per_site_and_s_at_10_Pa": [8000.0, 7300.0, 6700.0], "log10_chance_per_collision": {"rev-vdW-DF2": [0.0, 0.0, 0.0], "r²SCAN+rVV10": [0.0, 0.0, 0.0], "optB88-vdW": [0.0, 0.0, 0.0], "RPBE": [-7.5, -7.3, -7.1], "range": [7.5, 7.3, 7.1], "range_without_RPBE": [0.0, 0.0, 0.0]}}}, "in_rev-vdW-DF2": {"apart": {"Al(N(CH3)2)(CH3)2*": "Al to 2 Al and 1 Ta; C to 1 Al; N to 1 Al", "Al(CH3)2*": "Al to 4 Al and 1 Ta", "N(CH3)2*": "N to 2 Al"}, "along_the_path": {"before": {"eV_against_the_top_on_the_structures_mesh": -0.82, "parting_Al1–N14_Å": 2.0, "bonded": "Al to 2 Al and 1 Ta; C to 1 Al; N to 1 Al"}, "top": {"eV_against_the_top_on_the_structures_mesh": 0.0, "parting_Al1–N14_Å": 2.93, "bonded": "Al to 3 Al and 1 Ta; C to 1 Al; N to 1 Al"}, "after": {"eV_against_the_top_on_the_structures_mesh": -0.38, "parting_Al1–N14_Å": 3.74, "bonded": "Al to 3 Al and 1 Ta; C to 1 Al; N to 2 Al"}}, "at_the_top": {"bonds_to_the_slab_Å": {"Al1–Al(s)": [2.6, 2.85, 3.09], "Al1–Ta(s)": [2.7], "C6–Al(s)": [2.19], "N14–Al(s)": [1.92]}, "own_bonds_Å": {"Al1–C2": 1.98, "Al1–C6": 2.22, "C10–N14": 1.46, "N14–C15": 1.46}, "bader_charge_e": -1.1, "bader_charges_e": {"Al1": 1.27, "C2": -0.7, "C6": -0.89, "C10": 0.32, "N14": -1.39, "C15": 0.32}, "work_function_eV": {"clean": 4.01, "with_it": 3.7}, "d_band_centre_of_the_bonded_atoms_when_clean_eV": 0.47, "largest_move_of_a_slab_atom_Å": 0.17, "wavenumbers_cm-1": "171i 71 83 99 129 150 155 173 176 189 209 229 232 244 263 287 298 382 472 547 597 620 635 676 912 1033 1071 1112 1126 1176 1193 1214 1380 1383 1387 1397 1399 1407 1413 1425 1441 1460 2860 2864 2896 2902 2909 2913 2959 2962 2981 2982 2993 3006", "structure_Å": "Al1 0.00 0.00 1.46; C2 -0.02 1.05 3.14; H3 0.14 0.44 4.04; H4 0.71 1.86 3.12; H5 -1.02 1.52 3.24; C6 -1.04 -1.78 2.30; H7 -0.18 -1.81 2.99; H8 -1.33 -2.84 2.19; H9 -1.88 -1.29 2.82; C10 2.96 -0.40 2.58; H11 2.88 0.50 1.94; H12 2.44 -0.20 3.53; H13 4.04 -0.52 2.82; N14 2.43 -1.57 1.89; C15 2.49 -2.74 2.77; H16 3.52 -2.92 3.14; H17 1.84 -2.61 3.66; H18 2.17 -3.65 2.23; Ta(s) 0.29 0.30 -1.21; Al(s) 1.74 -1.81 0.12; Al(s) -1.09 2.48 -0.04; Al(s) -1.15 -1.92 0.12"}}, "notes": ["No barrier was sought between the gas and its adsorbed state."], "run_times": ["a search for a fragment's poses with the learned potential PET-MAD (102 atoms): 1,008 s on 16 vCPUs (AMD EPYC).", "a search for a step's saddles with the learned potential PET-MAD (102 atoms): 1,672 s on 16 vCPUs (AMD EPYC).", "rev-vdW-DF2 search for a saddle and its ends in our DFT code, with the learned potential PET-MAD choosing the steps (102 atoms): 352 s on 16 vCPUs (AMD EPYC).", "rev-vdW-DF2 relaxation of a slab in our DFT code (84 atoms): 35 s on 16 vCPUs (AMD EPYC).", "rev-vdW-DF2 single point on a slab in our DFT code, with a search for lower electronic states, 3 runs (84 to 102 atoms): 18 to 240 s each on 16 vCPUs (AMD EPYC).", "r²SCAN+rVV10 single point on a slab in our DFT code, with a search for lower electronic states, 2 runs (84 to 102 atoms): 126 to 140 s each on 16 vCPUs (AMD EPYC).", "optB88-vdW single point on a slab in our DFT code, with a search for lower electronic states, 2 runs (84 to 102 atoms): 29 to 51 s each on 16 vCPUs (AMD EPYC).", "RPBE single point on a slab in our DFT code, with a search for lower electronic states, 2 runs (84 to 102 atoms): 28 to 144 s each on 16 vCPUs (AMD EPYC, Intel Xeon).", "searches for saddles and their ends with a learned potential, and not DFT (102 atoms): 10 s on one shared H100.", "rev-vdW-DF2 force constants of an adsorbate by finite differences in our DFT code, 3 runs (102 atoms): 524 to 1,919 s each on 16 vCPUs (AMD EPYC, Intel Xeon)."]}